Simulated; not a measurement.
{"subject": "Diffusion of Ir along the coincidence interface of Ru(0001) with β-Si3N4(0001)", "series": ["Solutes and the host's own atoms diffusing along the coincidence interface of Ru(0001) with β-Si3N4(0001), in which the moving element changes", "Diffusion of Ir along interfaces of Ru (hcp), in which the liner or cap changes"], "method": "Plane-wave PAW r²SCAN, at a cutoff of 570 eV, with no spin–orbit coupling, zero-point energy, tunnelling or entropy. The periodic cell has 318 sites and one defect, 13.5 Å from its images. Its size is fixed, as are the atoms at its second interface, 12.5 Å away. The perfect crystal's cell has 96 sites, and meshes that are about as dense. A learned potential proposed the defect's forms and the hops between them, some of several atoms at once, from 4.5 Å into the Ru, where heights are negative, to 1.0 Å beyond the interface. The guest wasn't tried on the sites of the Si3N4 or inside that, where it may lie lower. An optimiser of ours then relaxed on r²SCAN's forces the forms that might be lowest, and the forms and saddles of the lowest routes, aiming at 0.03 eV/Å, on 2 k-points and with a Gaussian smearing of 0.25 eV. Those runs had no spin. It passed by those of the host's hops that the potential, corrected by the case's DFT results, put about 0.3 eV or more under their route's top. Hops in which atoms pass from site to site in a ring round the cell were left out. Each relaxed hop was traced from end to end, in steps that move no atom by more than about 1 Å, so a short one may have no points but its ends and its top. No frequencies were calculated. Each energy is a single point on 16 k-points, with a search for lower electronic states, extrapolated from a smearing of 0.15 eV. There the program solves a few k-points and interpolates to the rest, and the search's trials take a coarser mesh. The other methods are such single points on r²SCAN's deciding structures, on 16 k-points, scaled to their own volume of Ru: PBEsol (480 eV, lengths × 0.9954) and RPBE (480 eV, lengths × 1.0116). Lengths, charges and moments are r²SCAN's. A route is a chain of hops that carries Ir on without end, at least partly along the named direction, and its migration barrier is its highest point over that defect's lowest form. A guest and its vacancy or extra atom travel together, within about half the cell's width, so routes on which they part are left out. Each activation energy counts from the lowest state in its own cell, so where the interface binds the mover it can have a higher one than the crystal and still carry more. An activation energy adds the cost of forming that defect from the lowest state of Ir in the same cell, with the host's atoms taken from or given to the perfect crystal.", "known_errors": "In random cases without a gap, a second search, twice as hard and on another potential, changed the easiest direction's value by 0.03 eV on average (2% of the mean value), and by over 0.1 eV in 4 of 32, and the other direction's by 0.02 eV on average (1% of the mean value), and by over 0.1 eV in 3 of 32. In tests, mostly of metals' grain boundaries, a new search in a cell of about twice the area changed the easiest direction's value by 0.15 eV on average (8% of the mean value), and by over 0.1 eV in 7 of 12, and the other direction's by 0.13 eV on average (6% of the mean value), and by over 0.1 eV in 3 of 11. One ordered boundary or interface at 0 K isn't a real one, which is more disordered and has many routes.", "lab_check": "This sort missed its lab check, of activation energies along wires' interfaces. Differences between liners or caps were off by 0.39 eV, or 128% of their measured size. Real liners and caps are often amorphous, and ours are crystals.", "clean_interface": {"method": "r²SCAN", "surface_cells_of_wire_and_partner": [25, 3], "angle_between_their_shortest_lattice_vectors_deg": 30.0, "wire_strain_percent": 0, "partner_principal_strains_percent": [2.6, 2.6], "wire_thickness_A": 12.5, "partner_thickness_A": 12.0, "wire_atoms_in_a_full_layer": 25, "wire_atoms_added_at_the_interface": 0, "wires_outer_layers": [{"atoms": 25, "spacing_from_the_partners_first_layer_A": 2.01}], "pairs_across_the_interface": {"Ru-N": {"shortest_A": 2.09, "within_2.6_A": {"pairs_per_nm2": 11.4, "mean_A": 2.26}}, "Ru-Si": {"shortest_A": 2.3, "within_3.08_A": {"pairs_per_nm2": 17.1, "mean_A": 2.69}}}, "work_of_separation_J_m2": 2.63, "work_of_parting_one_layer_within_the_wire_J_m2": 5.14, "found_by": "learned potentials' searches over translations and the number of the wire's atoms, with the lowest forms relaxed in r²SCAN. The orientation and termination were chosen, and the interface was kept sharp."}, "in_the_perfect_crystal": [{"defect": "Ir on a site", "searched": {"PET-MAD": {"starts": 5, "forms": 1}, "r²SCAN": {"forms": 1}}, "forms": [{"form": "A", "Ir": {"neighbours_A": {"Ru": [2.65, 2.65, 2.65, 2.65, 2.65, 2.65, 2.71, 2.71, 2.71, 2.71, 2.71, 2.71]}, "next_atom_beyond_those_A": 3.78, "Voronoi_volume_A3": 13.6, "from_the_nearest_Ru_site_A": 0.0, "Bader_charge_e": -0.43}, "over_the_lowest_form_eV": {"r²SCAN": 0.0}}], "lowest_form_over_the_lowest_state_of_Ir_here_eV": {"r²SCAN": 0.0, "PBEsol": 0.0, "RPBE": 0.0}}, {"defect": "Ir in place of Ru, with one Ru vacancy", "searched": {"PET-MAD": {"starts": 40, "forms": 11, "paths": 33}, "r²SCAN": {"forms": 10, "paths": 3, "further_tops_looked_at": 1}}, "forms": [{"form": "A", "Ir": {"neighbours_A": {"Ru": [2.64, 2.64, 2.64, 2.65, 2.66, 2.66, 2.69, 2.7, 2.71, 2.72, 2.73]}, "next_atom_beyond_those_A": 3.75, "Voronoi_volume_A3": 14.6, "from_the_nearest_Ru_site_A": 0.01, "Bader_charge_e": -0.43}, "emptiest_Ru_site_before_it_was_emptied": {"neighbours_A": {"Ru": [2.64, 2.64, 2.64, 2.64, 2.64, 2.64, 2.7, 2.7, 2.7, 2.7, 2.7, 2.7]}, "next_atom_beyond_those_A": 3.78, "Voronoi_volume_A3": 13.5}, "nearest_atom_to_that_site_now_A": 2.61, "Ir_to_that_A": 2.69, "over_the_lowest_form_eV": {"r²SCAN": 0.0}}, {"form": "B", "Ir": {"neighbours_A": {"Ru": [2.64, 2.64, 2.64, 2.65, 2.65, 2.67, 2.67, 2.7, 2.7, 2.74, 2.74]}, "next_atom_beyond_those_A": 3.76, "Voronoi_volume_A3": 14.7, "from_the_nearest_Ru_site_A": 0.03, "Bader_charge_e": -0.42}, "emptiest_Ru_site_before_it_was_emptied": {"neighbours_A": {"Ru": [2.64, 2.64, 2.64, 2.64, 2.64, 2.64, 2.7, 2.7, 2.7, 2.7, 2.7, 2.7]}, "next_atom_beyond_those_A": 3.78, "Voronoi_volume_A3": 13.5}, "nearest_atom_to_that_site_now_A": 2.61, "Ir_to_that_A": 2.61, "over_the_lowest_form_eV": {"r²SCAN": 0.02}}, {"form": "C", "Ir": {"neighbours_A": {"Ru": [2.64, 2.64, 2.65, 2.66, 2.66, 2.66, 2.7, 2.7, 2.71, 2.71, 2.71, 2.72]}, "next_atom_beyond_those_A": 3.78, "Voronoi_volume_A3": 13.6, "from_the_nearest_Ru_site_A": 0.02, "Bader_charge_e": -0.45}, "emptiest_Ru_site_before_it_was_emptied": {"neighbours_A": {"Ru": [2.64, 2.64, 2.64, 2.64, 2.64, 2.64, 2.7, 2.7, 2.7, 2.7, 2.7, 2.7]}, "next_atom_beyond_those_A": 3.78, "Voronoi_volume_A3": 13.5}, "nearest_atom_to_that_site_now_A": 2.61, "Ir_to_that_A": 3.77, "over_the_lowest_form_eV": {"r²SCAN": 0.08}}], "lowest_form_over_the_lowest_state_of_Ir_here_eV": {"r²SCAN": 2.78, "PBEsol": 3.01, "RPBE": 2.62}, "main_hops": [{"hop": 1, "between_forms": ["A", "A"], "atoms_that_move_A": [["Ru", 2.68]], "Ru_at_the_top": {"neighbours_A": {"Ru": [2.43, 2.43, 2.51, 2.83, 2.83, 2.83, 2.83], "Ir": [2.44]}, "next_atom_beyond_those_A": 3.51, "Voronoi_volume_A3": 16.8, "Bader_charge_e": 0.13}, "top_over_its_two_ends_eV": {"r²SCAN": [2.52, 2.52]}, "top_over_the_lowest_form_eV": {"r²SCAN": 2.52}}, {"hop": 2, "between_forms": ["A", "A"], "atoms_that_move_A": [["Ir", 2.68]], "Ir_at_the_top": {"neighbours_A": {"Ru": [2.42, 2.46, 2.46, 2.56, 2.79, 2.79, 2.79, 2.79]}, "next_atom_beyond_those_A": 3.48, "Voronoi_volume_A3": 16.8, "Bader_charge_e": -0.31}, "top_over_its_two_ends_eV": {"r²SCAN": [2.61, 2.61]}, "top_over_the_lowest_form_eV": {"r²SCAN": 2.61}}], "lowest_route_in_any_direction": {"hops_in_a_repeat": 4, "repeat_A": 2.7, "highest_hop": 2, "migration_barrier_eV": {"r²SCAN": 2.61, "PBEsol": 2.69, "RPBE": 2.4}}}, {"defect": "Ir as an interstitial, or on a site beside an interstitial Ru atom", "not_calculated": "The learned potential put this defect's forms, and any routes that it found, over 1 eV above another's."}], "at_the_interface": [{"defect": "Ir on a site", "searched": {"PET-MAD": {"starts": 34, "forms": 18}, "r²SCAN": {"forms": 2}}, "forms": [{"form": "A", "Ir": {"height_A": -1.12, "neighbours_A": {"Si": [2.27], "Ru": [2.54, 2.56, 2.59, 2.64, 2.65, 2.66, 2.69, 2.69, 2.85]}, "next_atom_beyond_those_A": 3.06, "Voronoi_volume_A3": 13.5, "from_the_nearest_Ru_site_A": 0.06, "Bader_charge_e": -0.99}, "over_the_lowest_form_eV": {"r²SCAN": 0.0}}], "lowest_form_over_the_lowest_state_of_Ir_here_eV": {"r²SCAN": 0.0, "PBEsol": 0.0, "RPBE": 0.0}}, {"defect": "Ir in place of Ru, with one Ru vacancy", "searched": {"PET-MAD": {"starts": 292, "forms": 266, "paths": 314}, "r²SCAN": {"forms": 23, "paths": 16, "further_tops_looked_at": 11}}, "forms": [{"form": "A", "Ir": {"height_A": -1.13, "neighbours_A": {"Si": [2.28], "Ru": [2.53, 2.56, 2.57, 2.63, 2.63, 2.7, 2.7, 2.78]}, "next_atom_beyond_those_A": 3.11, "Voronoi_volume_A3": 14.4, "from_the_nearest_Ru_site_A": 0.07, "Bader_charge_e": -0.96}, "emptiest_Ru_site_before_it_was_emptied": {"height_A": -1.07, "neighbours_A": {"N": [2.23], "Si": [2.38], "Ru": [2.52, 2.59, 2.62, 2.65, 2.68, 2.7, 2.78, 2.82, 2.82]}, "next_atom_beyond_those_A": 3.02, "Voronoi_volume_A3": 13.0}, "nearest_atom_to_that_site_now_A": 2.14, "Ir_to_that_A": 2.64, "over_the_lowest_form_eV": {"r²SCAN": 0.0}}, {"form": "B", "Ir": {"height_A": -1.12, "neighbours_A": {"Si": [2.27], "Ru": [2.55, 2.56, 2.61, 2.61, 2.63, 2.64, 2.68, 2.71, 2.9]}, "next_atom_beyond_those_A": 3.08, "Voronoi_volume_A3": 13.5, "from_the_nearest_Ru_site_A": 0.07, "Bader_charge_e": -0.99}, "emptiest_Ru_site_before_it_was_emptied": {"height_A": -1.03, "neighbours_A": {"Ru": [2.54, 2.54, 2.54, 2.61, 2.61, 2.61, 2.72, 2.72, 2.72]}, "next_atom_beyond_those_A": 3.2, "Voronoi_volume_A3": 15.0}, "nearest_atom_to_that_site_now_A": 2.51, "Ir_to_that_A": 4.77, "over_the_lowest_form_eV": {"r²SCAN": 0.04}}, {"form": "C", "Ir": {"height_A": -1.15, "neighbours_A": {"Si": [2.28], "Ru": [2.54, 2.55, 2.58, 2.62, 2.66, 2.66, 2.71, 2.87]}, "next_atom_beyond_those_A": 3.06, "Voronoi_volume_A3": 14.9, "from_the_nearest_Ru_site_A": 0.04, "Bader_charge_e": -0.97}, "emptiest_Ru_site_before_it_was_emptied": {"height_A": -0.96, "neighbours_A": {"N": [2.49], "Ru": [2.56, 2.62, 2.62, 2.63, 2.66, 2.68, 2.71, 2.82, 2.85], "Si": [2.62]}, "next_atom_beyond_those_A": 3.4, "Voronoi_volume_A3": 14.9}, "nearest_atom_to_that_site_now_A": 2.46, "Ir_to_that_A": 2.6, "over_the_lowest_form_eV": {"r²SCAN": 0.33}}, {"form": "D", "Ir": {"height_A": -0.93, "neighbours_A": {"N": [2.08]}, "next_atom_beyond_those_A": 2.62, "Voronoi_volume_A3": 15.5, "from_the_nearest_Ru_site_A": 0.11, "Bader_charge_e": -0.08}, "emptiest_Ru_site_before_it_was_emptied": {"height_A": -0.96, "neighbours_A": {"N": [2.49], "Ru": [2.56, 2.62, 2.62, 2.63, 2.66, 2.68, 2.71, 2.82, 2.85], "Si": [2.62]}, "next_atom_beyond_those_A": 3.4, "Voronoi_volume_A3": 14.9}, "nearest_atom_to_that_site_now_A": 2.47, "Ir_to_that_A": 2.47, "over_the_lowest_form_eV": {"r²SCAN": 0.68}}, {"form": "E", "Ir": {"height_A": -1.12, "neighbours_A": {"Si": [2.29], "Ru": [2.56, 2.56, 2.58, 2.64, 2.66, 2.67, 2.71, 2.81]}, "next_atom_beyond_those_A": 3.11, "Voronoi_volume_A3": 14.8, "from_the_nearest_Ru_site_A": 0.07, "Bader_charge_e": -0.95}, "emptiest_Ru_site_before_it_was_emptied": {"height_A": -0.93, "neighbours_A": {"N": [2.19], "Ru": [2.6, 2.62, 2.63, 2.64, 2.67, 2.71, 2.72, 2.73, 2.77]}, "next_atom_beyond_those_A": 3.14, "Voronoi_volume_A3": 14.1}, "nearest_atom_to_that_site_now_A": 2.4, "Ir_to_that_A": 2.63, "over_the_lowest_form_eV": {"r²SCAN": 1.22}}, {"form": "F", "Ir": {"height_A": -0.84, "neighbours_A": {"N": [2.18], "Si": [2.54], "Ru": [2.6, 2.67, 2.7, 2.74, 2.76, 2.77, 2.83, 2.9]}, "next_atom_beyond_those_A": 3.48, "Voronoi_volume_A3": 15.6, "from_the_nearest_Ru_site_A": 0.19, "Bader_charge_e": -0.21}, "emptiest_Ru_site_before_it_was_emptied": {"height_A": -0.98, "neighbours_A": {"N": [2.15], "Ru": [2.56, 2.62, 2.62, 2.63, 2.64, 2.69, 2.7, 2.82, 2.82]}, "next_atom_beyond_those_A": 3.19, "Voronoi_volume_A3": 14.2}, "nearest_atom_to_that_site_now_A": 2.31, "Ir_to_that_A": 2.41, "over_the_lowest_form_eV": {"r²SCAN": 1.52}}], "lowest_form_over_the_lowest_state_of_Ir_here_eV": {"r²SCAN": 1.05, "PBEsol": 1.11, "RPBE": 0.93}, "main_hops": [{"hop": 1, "between_forms": ["E", "C"], "atoms_that_move_A": [["Ru", 2.81]], "Ru_at_the_top": {"height_A": -0.14, "neighbours_A": {"N": [2.37, 2.44, 2.81], "Ru": [2.48, 2.94], "Ir": [2.54], "Si": [2.89, 2.93, 3.08]}, "next_atom_beyond_those_A": 3.46, "Voronoi_volume_A3": 18.0, "Bader_charge_e": 0.5, "moment_muB": 1.39}, "top_over_its_two_ends_eV": {"r²SCAN": [1.6, 2.49]}, "top_over_the_lowest_form_eV": {"r²SCAN": 2.82}}, {"hop": 2, "between_forms": ["F", "D"], "atoms_that_move_A": [["Ir", 2.32]], "Ir_at_the_top": {"height_A": -0.88, "neighbours_A": {"N": [2.01]}, "next_atom_beyond_those_A": 2.49, "Voronoi_volume_A3": 17.5, "Bader_charge_e": -0.03}, "top_over_its_two_ends_eV": {"r²SCAN": [1.32, 2.17]}, "top_over_the_lowest_form_eV": {"r²SCAN": 2.85}}], "lowest_route_along_[2-1-10]": {"hops_in_a_repeat": 26, "repeat_A": {"[2-1-10]": 6.76, "[01-10]": 11.71}, "highest_hop": 2, "migration_barrier_eV": {"r²SCAN": 2.85, "PBEsol": 3.04, "RPBE": 2.81}}, "lowest_route_along_[01-10]": {"hops_in_a_repeat": 26, "repeat_A": {"[2-1-10]": 6.76, "[01-10]": 11.71}, "highest_hop": 2, "migration_barrier_eV": {"r²SCAN": 2.85, "PBEsol": 3.04, "RPBE": 2.81}}}, {"defect": "Ir as an interstitial, or on a site beside an interstitial Ru atom", "searched": {"PET-MAD": {"starts": 267, "forms": 102, "paths": 945}, "r²SCAN": {"forms": 13, "paths": 7, "further_tops_looked_at": 1}}, "forms": [{"form": "A", "Ir": {"height_A": -1.13, "neighbours_A": {"Si": [2.28], "Ru": [2.54, 2.57, 2.6, 2.65, 2.66, 2.67, 2.68, 2.73, 2.87]}, "next_atom_beyond_those_A": 3.09, "Voronoi_volume_A3": 13.7, "from_the_nearest_Ru_site_A": 0.05, "Bader_charge_e": -0.99}, "Ru_atom_farthest_off_a_site": {"height_A": 0.95, "neighbours_A": {"N": [2.05, 2.14]}, "next_atom_beyond_those_A": 2.41, "Voronoi_volume_A3": 13.9, "from_the_nearest_Ru_site_A": 2.37}, "Ir_to_that_A": 3.53, "host_atoms_well_off_their_sites": 1, "over_the_lowest_form_eV": {"r²SCAN": 0.0}}, {"form": "B", "Ir": {"height_A": -1.12, "neighbours_A": {"Ru": [2.48, 2.56, 2.58, 2.59, 2.62, 2.65, 2.69, 2.73, 2.75, 2.76], "Si": [2.7], "N": [2.9]}, "next_atom_beyond_those_A": 3.38, "Voronoi_volume_A3": 13.5, "from_the_nearest_Ru_site_A": 0.22, "Bader_charge_e": -0.43}, "Ru_atom_farthest_off_a_site": {"height_A": 1.02, "neighbours_A": {"N": [2.1, 2.14, 2.33], "Si": [2.29], "Ir": [2.48], "Ru": [2.62]}, "next_atom_beyond_those_A": 2.66, "Voronoi_volume_A3": 14.0, "from_the_nearest_Ru_site_A": 2.28}, "Ir_to_that_A": 2.48, "host_atoms_well_off_their_sites": 1, "over_the_lowest_form_eV": {"r²SCAN": 0.38}}, {"form": "C", "Ir": {"height_A": -0.94, "neighbours_A": {"N": [2.2], "Ru": [2.64, 2.66, 2.66, 2.66, 2.67, 2.69, 2.71, 2.8, 2.81]}, "next_atom_beyond_those_A": 3.11, "Voronoi_volume_A3": 14.5, "from_the_nearest_Ru_site_A": 0.04, "Bader_charge_e": -0.17}, "Ru_atom_farthest_off_a_site": {"height_A": 0.99, "neighbours_A": {"N": [2.1, 2.14, 2.39], "Si": [2.31], "Ru": [2.44, 2.6]}, "next_atom_beyond_those_A": 2.68, "Voronoi_volume_A3": 14.0, "from_the_nearest_Ru_site_A": 2.24}, "Ir_to_that_A": 3.4, "host_atoms_well_off_their_sites": 1, "over_the_lowest_form_eV": {"r²SCAN": 0.39}}, {"form": "D", "Ir": {"height_A": -1.07, "neighbours_A": {"N": [2.46], "Ru": [2.51, 2.59, 2.61, 2.62, 2.63, 2.65, 2.66, 2.67, 2.79, 2.93]}, "next_atom_beyond_those_A": 3.28, "Voronoi_volume_A3": 13.9, "from_the_nearest_Ru_site_A": 0.09, "Bader_charge_e": -0.25}, "Ru_atom_farthest_off_a_site": {"height_A": 0.83, "neighbours_A": {"N": [2.05, 2.17, 2.18, 2.23], "Si": [2.26, 2.32, 2.66], "Ru": [2.44, 2.62], "Ir": [2.51]}, "next_atom_beyond_those_A": 3.19, "Voronoi_volume_A3": 10.8, "from_the_nearest_Ru_site_A": 2.29}, "Ir_to_that_A": 2.51, "host_atoms_well_off_their_sites": 1, "over_the_lowest_form_eV": {"r²SCAN": 2.0}}, {"form": "E", "Ir": {"height_A": -1.2, "neighbours_A": {"Ru": [2.33, 2.45, 2.48, 2.5, 2.55, 2.57, 2.79, 2.82], "N": [2.38]}, "next_atom_beyond_those_A": 2.98, "Voronoi_volume_A3": 12.9, "from_the_nearest_Ru_site_A": 0.67, "Bader_charge_e": -0.25}, "Ru_atom_farthest_off_a_site": {"height_A": 0.28, "neighbours_A": {"N": [2.12, 2.18], "Ru": [2.29, 2.44], "Ir": [2.33]}, "next_atom_beyond_those_A": 2.71, "Voronoi_volume_A3": 13.2, "from_the_nearest_Ru_site_A": 1.72}, "Ir_to_that_A": 2.33, "host_atoms_well_off_their_sites": 1, "over_the_lowest_form_eV": {"r²SCAN": 2.41}}], "lowest_form_over_the_lowest_state_of_Ir_here_eV": {"r²SCAN": 1.82, "PBEsol": 1.84, "RPBE": 1.81}, "main_hops": [{"hop": 1, "between_forms": ["B", "E"], "atoms_that_move_A": [["Ir", 2.07], ["Ru", 1.86], ["Ru", 1.72]], "Ir_at_the_top": {"height_A": -1.11, "neighbours_A": {"N": [2.3], "Ru": [2.38, 2.38, 2.41, 2.43, 2.59, 2.73, 2.75], "Si": [2.76]}, "next_atom_beyond_those_A": 3.33, "Voronoi_volume_A3": 13.3, "Bader_charge_e": -0.18, "moment_muB": 0.02}, "top_over_its_two_ends_eV": {"r²SCAN": [2.61, 0.58]}, "top_over_the_lowest_form_eV": {"r²SCAN": 2.99}}, {"hop": 2, "between_forms": ["D", "C"], "atoms_that_move_A": [["Ru", 2.81]], "Ru_at_the_top": {"height_A": 0.52, "neighbours_A": {"N": [1.91, 2.31], "Si": [2.27, 2.4], "Ir": [2.33], "Ru": [2.41, 2.5]}, "next_atom_beyond_those_A": 2.93, "Voronoi_volume_A3": 13.2, "Bader_charge_e": 0.09}, "top_over_its_two_ends_eV": {"r²SCAN": [1.4, 3.01]}, "top_over_the_lowest_form_eV": {"r²SCAN": 3.4}}], "lowest_route_along_[2-1-10]": {"hops_in_a_repeat": 24, "repeat_A": {"[2-1-10]": 13.52, "[01-10]": 0.0}, "highest_hop": 2, "migration_barrier_eV": {"r²SCAN": 3.4, "PBEsol": 3.48, "RPBE": 3.04}}, "lowest_route_along_[01-10]": {"hops_in_a_repeat": 24, "repeat_A": {"[2-1-10]": 6.76, "[01-10]": 11.71}, "highest_hop": 2, "migration_barrier_eV": {"r²SCAN": 3.4, "PBEsol": 3.48, "RPBE": 3.04}}}], "result": {"in the perfect crystal": {"carried_in_r²SCAN_by": "Ir in place of Ru, with one Ru vacancy", "activation_energy_eV": {"r²SCAN": 5.39, "PBEsol": 5.7, "RPBE": 5.02}}, "along [2-1-10]": {"carried_in_r²SCAN_by": "Ir in place of Ru, with one Ru vacancy", "activation_energy_eV": {"r²SCAN": 3.9, "PBEsol": 4.15, "RPBE": 3.73}}, "along [01-10]": {"carried_in_r²SCAN_by": "Ir in place of Ru, with one Ru vacancy", "activation_energy_eV": {"r²SCAN": 3.9, "PBEsol": 4.15, "RPBE": 3.73}}, "segregation_energy_eV_negative_if_bound": {"r²SCAN": -0.3, "PBEsol": -0.22, "RPBE": -0.25}, "easiest_top_over_the_lowest_state_in_the_perfect_crystal_eV": {"r²SCAN": 3.59, "PBEsol": 3.93, "RPBE": 3.48}, "easiest_direction_less_the_perfect_crystal_eV": {"r²SCAN": -1.49, "PBEsol": -1.55, "RPBE": -1.29}, "agreement": "The methods agree on the sign. In r²SCAN, PBEsol and RPBE the activation energy is lower along the interface. They span 0.26 eV, or 17% of the largest.", "with_the_segregation_energy_counted": {"about": "That difference plus the segregation energy is the change in the activation energy of the flux of Ir, while it's dilute and in equilibrium with the perfect crystal. A strongly bound one soon fills its sites, and then gains less.", "easiest_direction_less_the_perfect_crystal_eV": {"r²SCAN": -1.8, "PBEsol": -1.77, "RPBE": -1.54}, "agreement": "The methods agree on the sign. In r²SCAN, PBEsol and RPBE that flux has a lower activation energy along the interface. They span 0.26 eV, or 14% of the largest."}, "log10_rates": {"about": "The common logarithm of (kT/h) exp(−E/kT), per second, with that activation energy as E. The prefactor is assumed, and entropies and correlation are left out, so it may be off by a few powers of ten.", "at_100_C": {"easiest direction": {"r²SCAN": -39.8, "PBEsol": -43.2, "RPBE": -37.5, "spread": 5.7}, "perfect crystal": {"r²SCAN": -59.9, "PBEsol": -64.1, "RPBE": -54.9, "spread": 9.2}}, "at_400_C": {"easiest direction": {"r²SCAN": -16.1, "PBEsol": -17.9, "RPBE": -14.8, "spread": 3.1}, "perfect crystal": {"r²SCAN": -27.2, "PBEsol": -29.5, "RPBE": -24.4, "spread": 5.1}}}}, "structures": {"of": "Ir in place of Ru, with one Ru vacancy, at the interface, relaxed in r²SCAN", "cell_A": [[13.5215, 0.0, 0.0], [-6.7608, 11.71, 0.0], [0.0, 0.0, 24.551]], "interface_at_z_A": 12.28, "symbols": "Si Si Si N N N N Si Si Si N N N N Si Si Si N N N N Si Si Si N N N N Si Si Si N N N N Si Si Si N N N N Ru Ru Ru Ru Ru Ru Ru Ru Ru Ru Ru Ru Ru Ru Ru Ru Ru Ru Ru Ru Ru Ru Ru Ru Ru Si Si Si N N N N Si Si Si N N N N Si Si Si N N N N Si Si Si N N N N Si Si Si N N N N Si Si Si N N N N Si Si Si N N N N Si Si Si N N N N Si Si Si N N N N Si Si Si N N N N Si Si Si N N N N Si Si Si N N N N Si Si Si N N N N Si Si Si N N N N Si Si Si N N N N Si Si Si N N N N Si Si Si N N N N Si Si Si N N N N Ru Ru Ru Ru Ru Ru Ru Ru Ru Ru Ru Ru Ru Ru Ru Ru Ru Ru Ru Ru Ru Ru Ru Ru Ru Ru Ru Ru Ru Ru Ru Ru Ru Ru Ru Ru Ru Ru Ru Ru Ru Ru Ru Ru Ru Ru Ru Ru Ru Ru Ru Ru Ru Ru Ru Ru Ru Ru Ru Ru Ru Ru Ru Ru Ru Ru Ru Ru Ru Ru Ru Ru Ru Ru Ru Ru Ru Ru Ru Ru Ru Ru Ru Ru Ru Ru Ru Ru Ru Ru Ru Ru Ru Ru Ru Ru Ru Ru Ru Ru Ru Ru Ru Ru Ru Ru Ru Ru Ru Ru Ru Ru Ru Ru Ru Ru Ru Ru Ru Ru Ru Ru Ru Ir", "lowest_form_A": [[5.56, 6.4, 21.94], [5.19, 9.4, 21.88], [2.72, 7.6, 21.95], [4.49, 7.79, 22.01], [11.28, 1.07, 21.82], [6.95, 1.43, 21.82], [2.04, 9.21, 21.82], [-1.22, 10.32, 21.88], [5.22, 1.65, 21.95], [-4.0, 11.5, 21.94], [4.5, 0.03, 22.01], [4.53, 5.0, 21.82], [0.17, 5.33, 21.82], [2.06, 1.39, 21.82], [-1.19, 2.46, 21.95], [-1.56, 5.52, 21.94], [9.54, 3.7, 21.88], [-2.23, 3.9, 22.01], [-2.26, 8.89, 21.8], [6.95, 9.22, 21.8], [8.83, 5.32, 21.8], [7.97, 1.47, 23.22], [1.5, 10.07, 23.22], [10.8, 0.17, 23.22], [9.01, 0.0, 23.22], [2.04, 6.82, 23.37], [6.61, 6.43, 23.38], [4.72, 10.33, 23.2], [1.08, 5.34, 23.28], [1.6, 2.17, 23.28], [4.08, 4.2, 23.28], [2.25, 3.9, 23.21], [-4.5, 10.58, 23.38], [-0.18, 10.26, 23.2], [4.88, 2.63, 23.37], [7.9, 9.18, 23.23], [8.38, 6.16, 23.23], [-2.76, 8.08, 23.23], [-4.51, 7.81, 23.18], [8.97, 2.83, 23.2], [-0.17, 2.26, 23.37], [-2.11, 6.41, 23.38], [4.95, 10.17, 0.68], [10.39, 0.82, 0.84], [9.0, 3.11, 0.68], [7.59, 5.4, 0.71], [6.31, 7.77, 0.62], [-5.88, 10.24, 0.71], [-0.46, 0.89, 0.66], [-1.81, 3.14, 0.74], [-3.13, 5.49, 0.62], [-4.51, 7.81, 0.79], [-3.19, 10.16, 0.62], [2.24, 0.79, 0.64], [0.85, 3.18, 0.82], [-0.44, 5.47, 0.64], [-1.72, 7.78, 0.71], [-0.43, 10.15, 0.68], [4.94, 0.76, 0.74], [3.58, 3.05, 0.82], [2.33, 5.48, 0.82], [1.0, 7.76, 0.66], [2.27, 10.11, 0.84], [7.61, 0.78, 0.84], [6.22, 3.07, 0.66], [4.96, 5.45, 0.64], [3.63, 7.81, 0.74], [5.59, 6.35, 13.27], [5.1, 9.45, 13.1], [2.73, 7.5, 13.34], [4.48, 7.74, 13.2], [11.27, 1.2, 13.3], [6.8, 1.36, 13.32], [2.08, 9.08, 13.33], [-1.19, 10.14, 13.32], [5.09, 1.53, 13.34], [-4.07, 11.44, 13.27], [-2.27, 11.55, 13.36], [4.53, 4.95, 13.23], [0.12, 5.27, 13.23], [2.1, 1.38, 13.22], [-1.24, 2.6, 13.32], [-1.62, 5.58, 13.29], [9.36, 3.69, 13.3], [11.11, 3.96, 13.36], [-2.2, 8.76, 13.23], [6.86, 9.31, 13.14], [8.65, 5.26, 13.21], [7.89, 1.37, 14.63], [1.56, 10.05, 14.64], [10.75, 0.2, 14.59], [8.99, -0.03, 14.54], [2.2, 6.67, 14.75], [6.52, 6.38, 14.73], [4.68, 10.28, 14.62], [1.16, 5.26, 14.64], [1.54, 2.28, 14.61], [3.97, 4.08, 14.63], [2.23, 3.88, 14.52], [-4.58, 10.63, 14.71], [-0.19, 10.21, 14.71], [4.64, 2.46, 14.73], [7.9, 9.23, 14.57], [8.24, 6.19, 14.62], [-2.81, 7.96, 14.64], [-4.57, 7.8, 14.54], [8.9, 2.81, 14.7], [-0.2, 2.5, 14.71], [-2.09, 6.38, 14.75], [5.5, 6.36, 16.13], [5.18, 9.41, 16.06], [2.71, 7.59, 16.15], [4.46, 7.79, 16.08], [11.26, 1.01, 16.08], [6.94, 1.4, 16.12], [2.01, 9.21, 16.12], [-1.24, 10.25, 16.12], [5.19, 1.59, 16.15], [-4.05, 11.5, 16.12], [4.47, -0.03, 16.1], [4.49, 4.92, 16.1], [0.19, 5.31, 16.11], [1.99, 1.41, 16.09], [-1.24, 2.44, 16.13], [-1.57, 5.49, 16.15], [9.47, 3.69, 16.11], [11.23, 3.87, 16.11], [-2.29, 8.83, 16.09], [6.94, 9.23, 16.06], [8.75, 5.31, 16.07], [7.95, 1.41, 17.54], [1.52, 10.08, 17.54], [10.75, 0.17, 17.52], [8.99, -0.02, 17.52], [2.21, 6.75, 17.59], [6.51, 6.35, 17.57], [4.72, 10.27, 17.52], [1.18, 5.31, 17.54], [1.51, 2.27, 17.53], [3.99, 4.08, 17.54], [2.23, 3.89, 17.52], [-4.55, 10.66, 17.56], [-0.25, 10.24, 17.55], [4.72, 2.46, 17.58], [7.94, 9.22, 17.5], [8.27, 6.18, 17.52], [-2.78, 7.98, 17.53], [-4.54, 7.79, 17.5], [8.97, 2.85, 17.55], [-0.24, 2.44, 17.57], [-2.04, 6.37, 17.58], [5.53, 6.37, 19.02], [5.2, 9.41, 18.97], [2.73, 7.6, 19.02], [4.49, 7.79, 19.02], [11.27, 1.02, 18.96], [6.97, 1.44, 18.98], [2.0, 9.21, 18.98], [-1.23, 10.27, 18.99], [5.2, 1.61, 19.03], [-4.03, 11.51, 19.01], [4.49, -0.01, 19.02], [4.51, 4.93, 18.98], [0.2, 5.34, 18.99], [2.0, 1.41, 18.98], [-1.22, 2.46, 19.02], [-1.56, 5.51, 19.02], [9.5, 3.71, 18.98], [-2.27, 3.89, 19.03], [-2.26, 8.83, 18.96], [6.97, 9.24, 18.95], [8.76, 5.32, 18.96], [7.97, 1.43, 20.41], [1.52, 10.09, 20.41], [10.77, 0.18, 20.4], [9.01, -0.0, 20.44], [2.23, 6.76, 20.47], [6.53, 6.37, 20.46], [4.73, 10.27, 20.41], [1.2, 5.33, 20.42], [1.53, 2.28, 20.41], [4.0, 4.09, 20.42], [2.24, 3.9, 20.44], [-4.52, 10.66, 20.46], [-0.24, 10.28, 20.42], [4.73, 2.48, 20.47], [7.96, 9.23, 20.39], [8.29, 6.19, 20.39], [-2.76, 7.99, 20.4], [-4.52, 7.8, 20.41], [9.01, 2.86, 20.42], [-0.23, 2.46, 20.46], [-2.04, 6.38, 20.47], [3.64, 10.95, 2.87], [9.0, 1.59, 2.87], [7.66, 3.9, 2.77], [6.32, 6.28, 2.85], [4.99, 8.61, 2.75], [6.31, 10.95, 2.76], [11.74, 1.58, 2.79], [10.35, 3.93, 2.74], [9.02, 6.21, 2.76], [7.63, 8.62, 2.76], [-4.48, 10.92, 2.85], [0.92, 1.55, 2.78], [-0.48, 3.94, 2.81], [-1.82, 6.24, 2.85], [-3.11, 8.61, 2.76], [-1.8, 10.91, 2.74], [3.6, 1.52, 2.81], [2.26, 3.91, 2.82], [0.89, 6.25, 2.78], [-0.42, 8.59, 2.77], [0.91, 10.91, 2.87], [6.3, 1.58, 2.79], [4.97, 3.94, 2.78], [3.67, 6.27, 2.81], [2.26, 8.57, 2.79], [4.99, 10.14, 4.93], [10.38, 0.81, 4.94], [9.03, 3.15, 4.93], [7.68, 5.47, 4.91], [6.32, 7.83, 4.93], [7.66, 10.16, 4.92], [-0.44, 0.8, 4.93], [11.72, 3.13, 4.94], [10.37, 5.46, 4.93], [-4.49, 7.82, 4.91], [-3.13, 10.16, 4.92], [2.26, 0.79, 4.92], [0.9, 3.13, 4.93], [-0.44, 5.48, 4.91], [-1.78, 7.82, 4.91], [-0.46, 10.15, 4.93], [4.97, 0.78, 4.94], [3.63, 3.13, 4.94], [2.27, 5.49, 4.94], [0.92, 7.82, 4.93], [2.28, 10.14, 4.96], [7.66, 0.79, 4.94], [6.32, 3.13, 4.94], [4.98, 5.48, 4.93], [3.62, 7.83, 4.94], [3.63, 10.94, 7.11], [9.05, 1.58, 7.1], [7.7, 3.92, 7.07], [6.34, 6.26, 7.1], [4.97, 8.61, 7.09], [6.32, 10.94, 7.07], [11.77, 1.57, 7.1], [10.4, 3.9, 7.07], [9.05, 6.27, 7.05], [7.7, 8.59, 7.04], [-4.49, 10.95, 7.09], [0.93, 1.59, 7.1], [-0.41, 3.91, 7.1], [-1.77, 6.27, 7.08], [-3.15, 8.6, 7.05], [-1.77, 10.96, 7.07], [3.64, 1.6, 7.1], [2.28, 3.93, 7.06], [0.94, 6.27, 7.1], [-0.42, 8.62, 7.07], [0.92, 10.96, 7.1], [6.34, 1.6, 7.1], [4.97, 3.92, 7.1], [3.61, 6.28, 7.12], [2.27, 8.6, 7.11], [4.98, 10.12, 9.23], [10.41, 0.8, 9.21], [9.04, 3.13, 9.23], [7.78, 5.46, 9.15], [6.33, 7.88, 9.16], [7.64, 10.11, 9.17], [-0.39, 0.76, 9.25], [-1.71, 3.1, 9.22], [10.39, 5.49, 9.15], [-4.47, 7.82, 9.21], [-3.12, 10.15, 9.15], [2.28, 0.84, 9.16], [0.94, 3.13, 9.29], [-0.39, 5.48, 9.17], [-1.8, 7.89, 9.15], [-0.42, 10.18, 9.22], [4.99, 0.88, 9.22], [3.67, 3.17, 9.28], [2.27, 5.53, 9.3], [0.89, 7.82, 9.25], [2.27, 10.17, 9.24], [7.69, 0.82, 9.23], [6.36, 3.19, 9.25], [4.96, 5.48, 9.18], [3.63, 7.86, 9.28], [3.62, 10.92, 11.3], [9.09, 1.51, 11.28], [7.72, 4.04, 11.37], [6.41, 10.83, 11.35], [11.77, 1.42, 11.28], [10.54, 3.93, 11.22], [9.1, 6.21, 11.31], [7.66, 8.61, 11.29], [-4.48, 10.91, 11.09], [0.99, 1.52, 11.35], [-0.31, 3.93, 11.41], [-1.8, 6.3, 11.12], [-3.12, 8.66, 11.31], [-1.85, 11.07, 11.23], [3.59, 1.69, 11.39], [2.31, 3.98, 11.29], [0.85, 6.26, 11.4], [-0.52, 8.6, 11.32], [0.95, 11.02, 11.28], [6.46, 1.67, 11.3], [4.99, 4.01, 11.37], [3.64, 6.32, 11.42], [2.1, 8.7, 11.3], [6.4, 6.3, 11.14]], "top_of_the_easiest_route_A": [[5.56, 6.4, 21.94], [5.19, 9.4, 21.88], [2.72, 7.6, 21.95], [4.49, 7.79, 22.01], [11.28, 1.07, 21.82], [6.95, 1.43, 21.82], [2.04, 9.21, 21.82], [-1.22, 10.32, 21.88], [5.22, 1.65, 21.95], [-4.0, 11.5, 21.94], [4.5, 0.03, 22.01], [4.53, 5.0, 21.82], [0.17, 5.33, 21.82], [2.06, 1.39, 21.82], [-1.19, 2.46, 21.95], [-1.56, 5.52, 21.94], [9.54, 3.7, 21.88], [-2.23, 3.9, 22.01], [-2.26, 8.89, 21.8], [6.95, 9.22, 21.8], [8.83, 5.32, 21.8], [7.97, 1.47, 23.22], [1.5, 10.07, 23.22], [10.8, 0.17, 23.22], [9.01, 0.0, 23.22], [2.04, 6.82, 23.37], [6.61, 6.43, 23.38], [4.72, 10.33, 23.2], [1.08, 5.34, 23.28], [1.6, 2.17, 23.28], [4.08, 4.2, 23.28], [2.25, 3.9, 23.21], [-4.5, 10.58, 23.38], [-0.18, 10.26, 23.2], [4.88, 2.63, 23.37], [7.9, 9.18, 23.23], [8.38, 6.16, 23.23], [-2.76, 8.08, 23.23], [-4.51, 7.81, 23.18], [8.97, 2.83, 23.2], [-0.17, 2.26, 23.37], [-2.11, 6.41, 23.38], [4.95, 10.17, 0.68], [10.39, 0.82, 0.84], [9.0, 3.11, 0.68], [7.59, 5.4, 0.71], [6.31, 7.77, 0.62], [-5.88, 10.24, 0.71], [-0.46, 0.89, 0.66], [-1.81, 3.14, 0.74], [-3.13, 5.49, 0.62], [-4.51, 7.81, 0.79], [-3.19, 10.16, 0.62], [2.24, 0.79, 0.64], [0.85, 3.18, 0.82], [-0.44, 5.47, 0.64], [-1.72, 7.78, 0.71], [-0.43, 10.15, 0.68], [4.94, 0.76, 0.74], [3.58, 3.05, 0.82], [2.33, 5.48, 0.82], [1.0, 7.76, 0.66], [2.27, 10.11, 0.84], [7.61, 0.78, 0.84], [6.22, 3.07, 0.66], [4.96, 5.45, 0.64], [3.63, 7.81, 0.74], [5.67, 6.36, 13.27], [5.32, 9.51, 13.32], [2.89, 7.54, 13.33], [4.66, 7.86, 13.35], [11.36, 1.18, 13.33], [6.88, 1.42, 13.29], [2.17, 9.09, 13.32], [-1.12, 10.16, 13.3], [5.16, 1.56, 13.31], [-4.01, 11.45, 13.28], [-2.21, 11.57, 13.35], [4.55, 5.01, 13.22], [0.19, 5.29, 13.22], [2.13, 1.38, 13.22], [-1.15, 2.57, 13.34], [-1.54, 5.57, 13.29], [9.46, 3.68, 13.37], [11.22, 3.94, 13.4], [-2.13, 8.77, 13.21], [7.03, 9.36, 13.23], [8.71, 5.21, 13.37], [7.95, 1.37, 14.63], [1.62, 10.05, 14.62], [10.79, 0.24, 14.63], [9.04, -0.02, 14.54], [2.3, 6.69, 14.73], [6.59, 6.38, 14.75], [4.76, 10.35, 14.71], [1.23, 5.29, 14.62], [1.61, 2.29, 14.63], [4.02, 4.11, 14.61], [2.29, 3.9, 14.52], [-4.48, 10.64, 14.74], [-0.14, 10.22, 14.7], [4.7, 2.48, 14.72], [8.02, 9.24, 14.64], [8.32, 6.2, 14.68], [-2.73, 7.96, 14.63], [-4.48, 7.81, 14.57], [8.99, 2.78, 14.74], [-0.14, 2.5, 14.74], [-2.01, 6.39, 14.74], [5.56, 6.38, 16.14], [5.25, 9.43, 16.12], [2.77, 7.6, 16.14], [4.52, 7.81, 16.11], [11.29, 1.04, 16.11], [6.99, 1.41, 16.11], [2.06, 9.22, 16.12], [-1.18, 10.27, 16.11], [5.24, 1.61, 16.14], [-3.98, 11.52, 16.15], [4.54, -0.01, 16.11], [4.54, 4.93, 16.1], [0.25, 5.33, 16.1], [2.05, 1.43, 16.1], [-1.18, 2.46, 16.15], [-1.51, 5.5, 16.15], [9.52, 3.7, 16.14], [11.29, 3.89, 16.12], [-2.22, 8.84, 16.09], [7.01, 9.24, 16.09], [8.81, 5.32, 16.13], [7.98, 1.42, 17.54], [1.56, 10.08, 17.54], [10.79, 0.19, 17.54], [9.03, -0.01, 17.53], [2.26, 6.76, 17.58], [6.55, 6.36, 17.58], [4.76, 10.29, 17.55], [1.23, 5.32, 17.54], [1.56, 2.28, 17.54], [4.03, 4.09, 17.54], [2.27, 3.9, 17.52], [-4.5, 10.67, 17.58], [-0.2, 10.26, 17.55], [4.76, 2.48, 17.58], [7.99, 9.23, 17.53], [8.31, 6.19, 17.55], [-2.73, 7.99, 17.52], [-4.49, 7.8, 17.52], [9.01, 2.86, 17.57], [-0.2, 2.45, 17.59], [-2.0, 6.38, 17.58], [5.56, 6.38, 19.02], [5.23, 9.42, 18.99], [2.76, 7.61, 19.03], [4.51, 7.8, 19.03], [11.3, 1.03, 18.98], [6.99, 1.44, 18.98], [2.02, 9.22, 18.98], [-1.2, 10.28, 18.99], [5.23, 1.62, 19.02], [-4.0, 11.52, 19.02], [4.51, 0.0, 19.03], [4.53, 4.94, 18.98], [0.23, 5.34, 18.98], [2.03, 1.42, 18.99], [-1.2, 2.47, 19.03], [-1.53, 5.52, 19.02], [9.52, 3.71, 19.0], [-2.24, 3.9, 19.03], [-2.23, 8.84, 18.96], [6.99, 9.25, 18.97], [8.78, 5.32, 18.98], [7.98, 1.43, 20.41], [1.53, 10.09, 20.41], [10.78, 0.18, 20.41], [9.02, -0.0, 20.44], [2.24, 6.76, 20.47], [6.54, 6.37, 20.47], [4.74, 10.27, 20.42], [1.21, 5.33, 20.42], [1.54, 2.29, 20.42], [4.02, 4.09, 20.42], [2.26, 3.9, 20.44], [-4.51, 10.66, 20.47], [-0.23, 10.28, 20.42], [4.74, 2.48, 20.47], [7.98, 9.23, 20.4], [8.3, 6.2, 20.4], [-2.75, 7.99, 20.4], [-4.5, 7.81, 20.42], [9.02, 2.86, 20.42], [-0.21, 2.46, 20.47], [-2.02, 6.38, 20.46], [3.63, 10.94, 2.86], [8.99, 1.59, 2.86], [7.65, 3.89, 2.77], [6.31, 6.28, 2.83], [4.98, 8.61, 2.73], [6.3, 10.95, 2.76], [11.73, 1.58, 2.79], [10.34, 3.92, 2.74], [9.01, 6.2, 2.77], [7.62, 8.62, 2.75], [-4.49, 10.92, 2.84], [0.91, 1.54, 2.78], [-0.5, 3.94, 2.81], [-1.83, 6.24, 2.85], [-3.12, 8.61, 2.76], [-1.81, 10.9, 2.74], [3.59, 1.51, 2.8], [2.25, 3.91, 2.82], [0.87, 6.25, 2.78], [-0.44, 8.59, 2.76], [0.89, 10.9, 2.86], [6.29, 1.57, 2.79], [4.96, 3.93, 2.78], [3.65, 6.27, 2.81], [2.25, 8.57, 2.79], [4.97, 10.14, 4.92], [10.36, 0.8, 4.93], [9.02, 3.14, 4.94], [7.65, 5.46, 4.9], [6.3, 7.84, 4.91], [7.64, 10.15, 4.9], [-0.46, 0.79, 4.92], [11.7, 3.13, 4.94], [10.35, 5.45, 4.94], [-4.51, 7.81, 4.9], [-3.15, 10.15, 4.92], [2.24, 0.78, 4.9], [0.88, 3.12, 4.92], [-0.46, 5.47, 4.92], [-1.81, 7.82, 4.92], [-0.48, 10.14, 4.93], [4.96, 0.78, 4.93], [3.61, 3.12, 4.92], [2.24, 5.48, 4.92], [0.89, 7.81, 4.93], [2.25, 10.14, 4.94], [7.64, 0.78, 4.94], [6.3, 3.12, 4.91], [4.94, 5.46, 4.9], [3.6, 7.82, 4.93], [3.59, 10.94, 7.09], [9.01, 1.58, 7.1], [7.66, 3.91, 7.04], [6.26, 6.27, 7.01], [4.93, 8.6, 7.07], [6.3, 10.93, 7.06], [11.73, 1.55, 7.09], [10.36, 3.89, 7.1], [9.01, 6.27, 7.03], [7.67, 8.58, 7.05], [-4.52, 10.93, 7.08], [0.89, 1.57, 7.08], [-0.44, 3.9, 7.11], [-1.82, 6.25, 7.11], [-3.18, 8.59, 7.05], [-1.8, 10.95, 7.07], [3.6, 1.59, 7.09], [2.24, 3.91, 7.04], [0.88, 6.25, 7.1], [-0.47, 8.6, 7.08], [0.89, 10.94, 7.09], [6.31, 1.59, 7.09], [4.94, 3.91, 7.07], [3.57, 6.25, 7.08], [2.22, 8.59, 7.09], [4.94, 10.16, 9.2], [10.37, 0.78, 9.22], [8.98, 3.18, 9.28], [7.68, 5.48, 9.04], [6.31, 7.83, 9.13], [7.62, 10.11, 9.14], [-0.43, 0.74, 9.24], [-1.72, 3.07, 9.21], [10.25, 5.44, 9.21], [-4.51, 7.78, 9.23], [-3.16, 10.15, 9.14], [2.24, 0.81, 9.15], [0.91, 3.1, 9.26], [-0.44, 5.46, 9.17], [-1.85, 7.87, 9.18], [-0.45, 10.16, 9.21], [4.95, 0.86, 9.2], [3.63, 3.14, 9.24], [2.21, 5.5, 9.26], [0.85, 7.81, 9.25], [2.23, 10.15, 9.22], [7.66, 0.81, 9.22], [6.33, 3.18, 9.21], [4.92, 5.44, 9.14], [3.54, 7.79, 9.21], [3.53, 10.95, 11.26], [9.05, 1.51, 11.28], [6.31, 6.28, 11.06], [4.9, 8.49, 11.22], [6.4, 10.85, 11.31], [11.73, 1.4, 11.29], [10.62, 3.8, 11.29], [7.6, 8.62, 11.3], [-4.52, 10.88, 11.11], [0.98, 1.51, 11.36], [-0.3, 3.89, 11.39], [-1.88, 6.25, 11.12], [-3.12, 8.7, 11.32], [-1.86, 11.07, 11.21], [3.56, 1.66, 11.36], [2.3, 3.92, 11.25], [0.78, 6.23, 11.35], [-0.55, 8.54, 11.35], [0.92, 10.98, 11.27], [6.42, 1.68, 11.26], [4.95, 3.97, 11.35], [3.56, 6.19, 11.37], [2.13, 8.66, 11.28], [8.4, 4.97, 11.4]]}, "run_times": ["search for forms and paths on the learned potential PET-MAD, 21 runs (95 to 319 atoms): 1 to 2,646 s each on 8 vCPUs (AMD EPYC, AMD EPYC 9755, Intel Xeon).", "search for forms and paths on the learned potential PET-MAD, 2 runs (317 to 319 atoms): 12,198 to 37,389 s each on 16 vCPUs (AMD EPYC 9755).", "force constants on the learned potential PET-MAD, from which DFT's optimiser starts, 20 runs (317 to 319 atoms): 147 to 1,101 s each on 8 vCPUs (AMD EPYC 9755).", "r²SCAN relaxations of forms, paths and saddles in the DFT code, 22 runs (317 to 319 atoms): 23 to 296 s each on one H100.", "r²SCAN single point, with a search for lower electronic states, in the DFT code, 24 runs (95 to 319 atoms): 33 to 156 s each on one H100.", "PBEsol stresses of the perfect crystal, for its lattice, in the DFT code (2 atoms): 13 s on 16 vCPUs (AMD EPYC).", "PBEsol single point, with a search for lower electronic states, in the DFT code, 7 runs (317 to 319 atoms): 54 to 66 s each on one H100.", "RPBE stresses of the perfect crystal, for its lattice, in the DFT code (2 atoms): 13 s on 16 vCPUs (AMD EPYC).", "RPBE single point, with a search for lower electronic states, in the DFT code, 7 runs (317 to 319 atoms): 56 to 80 s each on one H100.", "PBEsol single point, with a search for lower electronic states, in the DFT code (318 atoms): 60 s on one H200.", "RPBE single point, with a search for lower electronic states, in the DFT code (318 atoms): 60 s on one H200.", "r²SCAN relaxations of forms, paths and saddles in the DFT code, 14 runs (95 to 96 atoms): 239 to 916 s each on 8 vCPUs (AMD EPYC 9755).", "PBEsol single point, with a search for lower electronic states, in the DFT code, 5 runs (95 to 96 atoms): 355 to 827 s each on 8 vCPUs (AMD EPYC, AMD EPYC 9755).", "RPBE single point, with a search for lower electronic states, in the DFT code, 5 runs (95 to 96 atoms): 338 to 806 s each on 8 vCPUs (AMD EPYC, AMD EPYC 9755)."]}